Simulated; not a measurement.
{"formula": "Ni5Zn4Ga", "space_group": "P4/mmm", "property": "orbital make-up of the electronic states", "method": {"name": "r²SCAN, with Löwdin's projections of the states", "program": "our DFT code", "known_error": "In our tests on 61 crystals, our DFT code and VASP agreed within 0.05 eV on a centre and 1 point on a share nine times in ten, but another choice of orbitals often changes a share by 10 to 60% of itself, and typically moves a centre by 0.1 eV, or by 0.3 for an early metal's d and 0.7 for a metal's p."}, "notes": ["Our DFT code projects the states on free atoms' orbitals, made orthogonal by Löwdin's method, and our own script averages over energy, so counts and shares are approximate.", "A shell's centre is the mean energy of the middle 80% of its filled states, over all its element's atoms, and its marks are the means around their 10% and 90% points. Its count includes its share of the bonds, so a formally empty shell has one too.", "In our tests against measurement (in arXiv:1505.05245 and arXiv:2007.11150), r²SCAN put the d states of Zn and Cd 1.6 to 3.2 eV too high.", "Energies are from the Fermi level, and states are counted down to −12 eV, or −17 for Zn 3d, Ga 4s and Ga 4p. A shell may have gaps between its marks, so its centre is a mean and needn't be a level. Weight in a distant band can pull a mark far out, and the centre too.", "Densities of states are of both spins, and are converged to about 5%, except beside narrow peaks and in dips. Those at the Fermi level are averaged over about 0.1 eV, so beside a steep edge they take in its tail.", "The rest of the states lies in shells that aren't named, such as most elements' outer s, or in no orbital, as between the atoms. Most metals' empty p shells aren't projected on, so their neighbours' counts and shares take in part of that weight."], "structure": {"cell": {"a": 2.704, "c": 15.923}, "sites": [["Ni", "1a", 0, 0, 0], ["Ni", "2g", 0, 0, 0.1992], ["Ni", "2g", 0, 0, 0.4015], ["Zn", "2h", 0.5, 0.5, 0.0995], ["Zn", "2h", 0.5, 0.5, 0.2986], ["Ga", "1d", 0.5, 0.5, 0.5]], "relaxed_in": "r²SCAN", "starting_structure": "a calculated one from the Alexandria database"}, "values": {"filled_shells": {"Ni 3d": {"electrons_per_atom": 9.0, "centre_eV": -1.92, "lower_mark_eV": -3.5, "upper_mark_eV": -1.0}, "Zn 3d": {"electrons_per_atom": 10.0, "centre_eV": -7.48, "lower_mark_eV": -8.0, "upper_mark_eV": -6.8}, "Ga 4s": {"electrons_per_atom": 1.1, "centre_eV": -7.92, "lower_mark_eV": -11.3, "upper_mark_eV": -4.0}, "Ga 4p": {"electrons_per_atom": 2.6, "centre_eV": -4.81, "lower_mark_eV": -9.3, "upper_mark_eV": -1.3}}, "states_at_the_fermi_level_per_eV_per_atom": 0.38, "mean_states_per_eV_per_atom_in_ranges_from_the_fermi_level": {"−1.5 to 0 eV": 1.22, "−0.3 to 0 eV": 0.35, "0 to 0.3 eV": 0.38, "0 to 1.5 eV": 0.34}, "shares_at_the_fermi_level_percent": {"Ni 3d": 60, "Ga 4p": 8, "Zn 3d": 1, "Ga 4s": 1, "the rest": 29}, "states_at_the_fermi_level_per_eV_per_atom_of_its_element": {"Ni 3d": 0.46, "Zn 3d": 0.01, "Ga 4s": 0.038, "Ga 4p": 0.31}}, "ground_state": {"method": "r²SCAN", "program": "our DFT code", "energy_above_hull_meV_per_atom": 12, "magnetic_order": "none"}, "notes_on_the_results": {"notes": ["Within 1.5 eV of the Fermi level the density of states, per eV and atom and averaged over about 0.1 eV, is highest (2.72) at −1.25 eV. It stays above half of that from −2.68 to −0.98 eV, which reaches beyond those 1.5 eV. Within 1.5 eV of the Fermi level it is lowest (0.24) at the upper end of that range."]}, "run_times": {"this_property": ["Our DFT code, r²SCAN single point with density of states (10 atoms, 507 k-points, 2,880-point k-mesh for the density of states): 18 s on 16 vCPUs (AMD EPYC)."]}}